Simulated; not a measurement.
{"formula": "ScTa(PO4)2(SO4)", "space_group": "Cc", "property": "relaxed structure and formation energy", "method": {"name": "r²SCAN", "program": "dft", "known_error": "On oxides and halides in our tests, it missed measured formation enthalpies by 0.07 eV per atom and volumes by 1% on average. Its competing phases and elements may have used any of our builds. Put on one zero, their energies agreed within 0.13 meV per atom in nine of ten, but about one magnetic run in fifty ended in another state."}, "notes": ["A learned potential took the relaxation's first steps, and DFT finished it. No distortion of lower symmetry was looked for, except any that an order of spins or orbitals brings, so the crystal may be unstable against one.", "The values with spin–orbit coupling rest on a further run, with no atom moved. All the others leave it out.", "The hull is built from a list of measured and predicted phases of these elements, in the same method. Most of those were relaxed by a learned potential and then loosely by DFT, which in a few left the potential's cell as it was.", "In our tests the cohesive energies of 22 transition metals missed by 0.4 eV per atom on average, and a compound carries its elements' errors in proportion.", "A label such as P1 counts that element's sites, in the structure's order.", "Our list of phases has no other structure of this formula, so none was compared.", "The relaxed crystal is itself among the listed phases, one from the Materials Project.", "In a wide-gap oxide of Ti, V, Nb, Ta, Mo or W, the gap in r²SCAN is typically 0 to 15% below the measured edge of absorption, by our tests."], "structure": {"cell": {"a": 15.18, "b": 8.751, "c": 9.067, "beta": 124.71}, "sites": [["Sc", "4a", -0.0054, 0.2489, -0.0081], ["Ta", "4a", 0.2143, 0.2593, 0.6401], ["P", "4a", 0.1087, 0.4689, 0.8177], ["P", "4a", 0.4621, 0.3881, 0.8112], ["S", "4a", 0.2474, 0.0949, 0.3266], ["O", "4a", 0.0345, 0.4352, 0.1575], ["O", "4a", 0.0551, 0.3591, 0.8687], ["O", "4a", 0.067, 0.1875, 0.4737], ["O", "4a", 0.1511, 0.1647, 0.1777], ["O", "4a", 0.1889, 0.4257, 0.4818], ["O", "4a", 0.1835, 0.3763, 0.7812], ["O", "4a", 0.256, 0.1181, 0.4972], ["O", "4a", 0.2424, 0.0745, 0.7995], ["O", "4a", 0.3404, 0.1532, 0.3374], ["O", "4a", 0.3662, 0.3038, 0.7968], ["O", "4a", 0.4594, 0.4455, 0.3478], ["O", "4a", 0.453, 0.3607, 0.6402]], "relaxed_in": "r²SCAN", "before_relaxation": {"source": "a calculated one from the Materials Project", "space_group": "Cc", "cell": {"a": 15.307, "b": 8.82, "c": 9.16, "beta": 124.21}, "sites": [["Sc", "4a", 0, 0.2478, 0], ["Ta", "4a", 0.2113, 0.2593, 0.6381], ["P", "4a", 0.1047, 0.4637, 0.8157], ["P", "4a", 0.4636, 0.3921, 0.8161], ["S", "4a", 0.2499, 0.1038, 0.3184], ["O", "4a", 0.0403, 0.4381, 0.1551], ["O", "4a", 0.0414, 0.3585, 0.8507], ["O", "4a", 0.0646, 0.184, 0.4832], ["O", "4a", 0.1583, 0.1711, 0.1609], ["O", "4a", 0.1794, 0.4322, 0.4838], ["O", "4a", 0.1827, 0.3645, 0.7907], ["O", "4a", 0.247, 0.1272, 0.4772], ["O", "4a", 0.2497, 0.0659, 0.7918], ["O", "4a", 0.3458, 0.1663, 0.3438], ["O", "4a", 0.3616, 0.3123, 0.7858], ["O", "4a", 0.4601, 0.4413, 0.3497], ["O", "4a", 0.4653, 0.3629, 0.6554]]}}, "values": {"formation_energy_eV_per_atom": -2.574, "energy_above_hull_meV_per_atom": 17, "cohesive_energy_eV_per_atom": 5.86, "band_gap_eV": 3.78, "gap_is_direct": true, "least_direct_gap_eV": 3.78, "density_g_per_cm3": 3.43, "volume_Å3_per_atom": 14.56, "magnetic_order": "none", "formation_energy_with_spin_orbit_eV_per_atom": -2.573, "band_gap_with_spin_orbit_eV": 3.72, "least_direct_gap_with_spin_orbit_eV": 3.72, "dimensions_of_bonding": 3, "is_polar": true, "nearest_neighbours_Å": {"S–O": 1.44, "P–O": 1.49, "Ta–O": 1.89, "Sc–O": 2.02}, "neighbours": {"Sc": "6 O at 2.02 to 2.11 Å [ScO₆ octahedron, angles 85 to 97°]", "Ta": "6 O at 1.89 to 2.13 Å [TaO₆ octahedron, uneven bonds, angles 85 to 95°]", "P1 and P2": "4 O at 1.49 to 1.58 Å", "S": "4 O at 1.44 to 1.50 Å", "O1, O2, O11 and O12": "1 P at 1.49 to 1.50 Å and 1 Sc at 2.02 to 2.06 Å (P–O–Sc 152 to 165°)", "O3, O5, O6 and O10": "1 P at 1.57 to 1.58 Å and 1 Ta at 1.89 to 1.96 Å (P–O–Ta 145 to 164°)", "O4 and O9": "1 S at 1.44 to 1.45 Å and 1 Sc at 2.11 Å (S–O–Sc 149 to 167°)", "O7 and O8": "1 S at 1.49 to 1.50 Å and 1 Ta at 2.05 to 2.13 Å (S–O–Ta 146 to 150°)"}, "lowest_mixture_of_other_formulas": [{"formula": "TaO(PO4)", "space_group": "Pnma", "share_of_atoms": 0.412, "formation_energy_eV_per_atom": -2.812, "structure_is_from": "the Materials Project"}, {"formula": "Sc2(SO4)3", "space_group": "R-3c", "share_of_atoms": 0.333, "formation_energy_eV_per_atom": -2.247, "structure_is_from": "the Materials Project"}, {"formula": "ScP3O9", "space_group": "I-43d", "share_of_atoms": 0.255, "formation_energy_eV_per_atom": -2.686, "structure_is_from": "the Materials Project"}], "energy_above_that_mixture_meV_per_atom": 17}, "notes_on_the_results": {"notes": ["Through its 6 O, Sc shares corners with 4 P and 2 S. Through its 6 O, Ta shares corners with 4 P and 2 S. Through its 4 O, each P shares corners with 2 Sc and 2 Ta. Through its 4 O, S shares corners with 2 Sc and 2 Ta.", "The formation energy is relative to hcp Sc (ferromagnetic in r²SCAN, unlike the real metal; the moments lower that metal by about 40 meV per Sc atom), bcc Ta, black P (measured enthalpies usually start from red P or else from white P, which lies higher), orthorhombic S₈ and O₂ molecules.", "No moments survive from a start with parallel spins.", "The band gap is direct, at the zone-boundary point k = (1, 0, 0). Here k is in the reciprocal axes of the conventional cell."]}, "run_times": {"relaxation_and_ground_state": ["The learned potential PET-MAD, first guess at the structure, which DFT may not use (34 atoms): 28 s on 4 vCPUs (Intel Xeon).", "r²SCAN single point (34 atoms, 3×3×3 k-mesh, spin-polarised): 16 s on 16 vCPUs (AMD EPYC).", "r²SCAN single point, 2 runs (34 atoms): 24 s (16 k-points) and 31 s (72 k-points) on 4 vCPUs.", "r²SCAN relaxation (34 atoms, 3×3×3 k-mesh, 8 steps): 22 s on 16 vCPUs (AMD EPYC).", "r²SCAN single point with band energies, 2 runs (34 atoms, 3×3×3 k-mesh): 13 s (bands at 23 k-points) and 22 s (bands at 65 k-points) on 16 vCPUs (AMD EPYC).", "r²SCAN+SOC single point with band energies (34 atoms, 16 k-points, bands at 9 k-points): 2.1 min on 4 vCPUs (Intel Xeon Platinum 8488C).", "Together these used 33 vCPU-minutes."]}}